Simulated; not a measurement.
{"formula": "C12H16AgBF4N4O2", "space_group": "P-4", "property": "large polarons", "method": {"name": "r²SCAN+rVV10, by Fröhlich's model and Feynman's solution of it, from the band masses, the Born charges and the vibrations at Γ, with the response to a field in r²SCAN", "program": "dft", "known_error": "In our tests on six simple semiconductors and halides, the electrons' coupling lay within 20% of the value that follows from measurements in five (listed by Devreese, arXiv:cond-mat/0004497) and was half of it in CuCl (whose measured phonon we took from memory), and holes, edges of d or f bands and compounds of Pb, Bi or Po weren't tested."}, "notes": ["Masses are in electron masses, at the polar phonons' energy from each band edge, and α is the Fröhlich coupling. The model leaves out short-range forces, which can trap a carrier whatever its α.", "Here k is in the reciprocal vectors of the cell that is given.", "The remaining notes are on the crystal's structure and ground state.", "r²SCAN+rVV10 puts Cu's and Ag's filled d levels too high, so such a compound's gap is typically 0.6 to 1.1 eV too narrow, and can close."], "structure": {"cell": {"a": 8.59, "c": 5.483}, "sites": [["Ag", "1a", 0, 0, 0], ["B", "1c", 0.5, 0.5, 0], ["C", "4h", 0.0979, 0.4077, 0.2218], ["C", "4h", 0.156, 0.2407, 0.5767], ["C", "4h", 0.2219, 0.3311, 0.3795], ["O", "2g", 0, 0.5, 0.3713], ["N", "4h", 0.1022, 0.1702, 0.7341], ["H", "4h", 0.0283, 0.3199, 0.1266], ["H", "4h", 0.1576, 0.4794, 0.0858], ["H", "4h", 0.2985, 0.4187, 0.4598], ["H", "4h", 0.2938, 0.2546, 0.2664], ["F", "4h", 0.3936, 0.4198, 0.8524]], "relaxed_in": "r²SCAN+rVV10", "starting_structure": "a measured one from the Crystallography Open Database"}, "values": {"electron_frohlich_coupling": null, "electron_polaron_binding_meV": null, "electron_polaron_mass_m_e": null, "hole_frohlich_coupling": 13.4, "hole_polaron_binding_meV": null, "hole_polaron_mass_m_e": null, "mean_longitudinal_polar_phonon_meV": 19}, "ground_state": {"method": "r²SCAN+rVV10", "program": "dft", "energy_above_hull_meV_per_atom": 293, "magnetic_order": "none"}, "notes_on_the_results": {"notes": ["ε∞ is 2.37 and ε₀ is 3.85, and 1/ε∞ − 1/ε₀, as a mean over directions, is 0.162. The longitudinal polar modes that screen most lie between 5 and 133 meV. One mean stands for them only roughly.", "Electrons, at a point near k = (0.5, 0.17, 0): the conductivity mass is 5.6, and α uses ⟨√m⟩² = 7.5. Summed over the polar modes, α is 13.71, and with a mean phonon of 19 meV the length √(ħ/2mω) is 5.2 Å. The polaron is bound by 434 meV, and its mass is 5600. With the band's anisotropy, the coupling adds to the polaron's mass, to first order, as α = 18.67 would in a round band. By direction and band, the masses run from about 3.2 to 61 or more, so one mass stands for them only roughly. The polaron's binding and mass are unsure, since so strongly coupled a carrier may well trap itself and hop, which a large polaron's model doesn't describe. None of these numbers for the electrons counts as a value, since in some directions their band turns back short of the energy at which its mass is fitted, so that the fitted masses jump from one direction to the next, and since in r²SCAN+rVV10 another valley at a point near k = (0.46, 0.46, 0.16), or a flat stretch of the band, lies within 0.05 eV of their edge, and the model leaves that out.", "Holes, at X: the conductivity mass is 5.5, and α uses ⟨√m⟩² = 7.5. Summed over the polar modes, α is 13.42, and with a mean phonon of 19 meV the length √(ħ/2mω) is 5.2 Å. The polaron is bound by 420 meV, and its mass is 7100. With the band's anisotropy, the coupling adds to the polaron's mass, to first order, as α = 20.76 would in a round band. By direction and band, the masses run from about 2.1 to 140 or more, so one mass stands for them only roughly. The polaron's binding and mass count as no value, since so strongly coupled a carrier may well trap itself and hop, which a large polaron's model doesn't describe.", "Each band within 0.12 eV of an edge is calculated out to 0.4 Å⁻¹ from it, and interpolated smoothly between the calculated directions. The conductivity mass is from the carriers' mean squared speed in those bands, by Boltzmann's weights. Their kT is set to two fifths of the phonons' energy, so that a parabolic band's current would be carried at that energy.", "For the coupling and the range of masses, a band is taken as a parabola in each direction, which understates α and the polaron's mass where it flattens further out. Where it doesn't reach the phonons' energy, the parabola is fitted where it comes nearest to that, and is rough. In the coupling, a split-off band counts by its Boltzmann factor at 300 K, or is left out if it's over 0.04 eV away and flat in some direction. A polaron's mass is the conductivity mass times the factor that Feynman's whole solution gives for the ellipsoid that best fits its band.", "The remaining notes are on the crystal's structure and ground state.", "Its volume ends 12% smaller than in the measured structure from which it began. The calculation leaves out thermal and zero-point expansion."]}, "run_times": {"this_property": ["r²SCAN+rVV10 finite-difference Γ-point phonons with their ground state (40 atoms, 24 k-points): 3.8 min on 16 vCPUs (AMD EPYC).", "r²SCAN DFPT permittivity and Born charges with their ground state (40 atoms, 24 k-points, further k-points of its own for the field's response): 13 s on 16 vCPUs (AMD EPYC).", "r²SCAN+rVV10 single point with band energies, 4 runs (40 atoms, 24 k-points): from 9 s (bands at 5 k-points) to 52 s (bands at 197 k-points) on 16 vCPUs (Intel Xeon), summing to 1.9 min.", "r²SCAN+rVV10 single point with band energies (40 atoms, 24 k-points, bands at 1 k-point): 24 s on 4 vCPUs (Intel Xeon).", "Together these used 95 vCPU-minutes."]}}